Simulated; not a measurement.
{"subject": "Segregation of Cu in place of Al to the coincidence interface of RuAl(110) with N-terminated TiN(111)", "series": ["Guests in place of Al at the coincidence interface of RuAl(110) with N-terminated TiN(111), in which the guest changes", "Cu in place of Al at the interfaces of RuAl (CsCl type), in which the other material or the faces that meet changes"], "method": "Plane-wave PAW r²SCAN, at a cutoff of 510 eV, with no spin–orbit coupling, zero-point energy or entropy. The periodic cell has 303 sites and one guest for every 1.64 nm² of the interface, 8.9 Å from its images. Its size is fixed, and its second interface, whose atoms are held, is 12.1 Å away across the RuAl. The learned potential PET-MAD proposed forms at the interface from 103 starts. r²SCAN relaxed 16 of those forms, mostly the likeliest to be lowest. The perfect crystal, in a cell of 128 sites, was searched likewise. Throughout, the perfect crystal included, the guest replaces one Al atom. It may prefer another sort of site, which isn't compared here. A guest beside a vacancy wasn't tried, and a large one may lie lower there. Nor was it tried on the sites of the TiN or inside that, where it may lie lower. Relaxations ran to 0.015 eV/Å, looser than the program's default, on 3 k-points with a Gaussian smearing of 0.25 eV. Each energy is a single point on 18 k-points, at a smearing of 0.15 eV, with a search for lower electronic states, extrapolated to no smearing. In those the program solves a few k-points and interpolates to the rest, which isn't its default, and the search's trials take a coarser mesh. The other cells' meshes are about as dense. The other methods are such single points on r²SCAN's lowest structures, scaled to their own volume of RuAl: PBEsol (480 eV, lengths × 0.9975) and RPBE (480 eV, lengths × 1.0131). Neighbours are an element's atoms up to 1.25 times as far as its nearest. A segregation energy is a form's energy less that of the guest's lowest form in the perfect crystal, so a negative one means that the interface binds it. Whether the guest would dissolve or precipitate isn't tested.", "known_errors": "In our tests on 6 cases at interfaces, twice the area moved the lowest segregation energy by 0.04 eV on average (8% of the mean size, and at most 0.11 eV), and the change in the work of separation by 0.07 eV on average (8% of the mean size, and at most 0.18 eV). Harder searches on other potentials found a form over 0.05 eV lower, in the bulk or at the interface, in none of 20 random cases, and on the faces in 4 of 20. None of those tests had a compound wire or SiO2. ", "lab_check": "Too few measurements could be compared to pass or fail our segregation energies at interfaces. Against the only one, a loosely measured enthalpy at Al's interface with Al₂O₃, r²SCAN bound the guest too weakly, by 57% of the measured size.", "clean_interface": {"method": "r²SCAN", "surface_cells_of_wire_and_partner": [13, 21], "angle_between_their_shortest_lattice_vectors_deg": 11.3, "wire_strain_percent": 0, "partner_principal_strains_percent": [1.7, -1.2], "wire_thickness_A": 12.1, "partner_thickness_A": 8.9, "wire_atoms_in_a_full_layer": 26, "wire_atoms_added_at_the_interface": 0, "wires_outer_layers": [{"atoms": 26, "spacing_from_the_partners_first_layer_A": 1.68}], "pairs_across_the_interface": {"Al-N": {"shortest_A": 1.88, "within_2.3_A": {"pairs_per_nm2": 9.2, "mean_A": 2.01}}, "Al-Ti": {"shortest_A": 2.77, "within_3.37_A": {"pairs_per_nm2": 12.8, "mean_A": 3.13}}, "Ru-N": {"shortest_A": 1.94, "within_2.6_A": {"pairs_per_nm2": 14.1, "mean_A": 2.15}}, "Ru-Ti": {"shortest_A": 2.65, "within_3.67_A": {"pairs_per_nm2": 20.2, "mean_A": 3.22}}}, "work_of_separation_J_m2": 2.64, "work_of_parting_one_layer_within_the_wire_J_m2": 4.56, "found_by": "learned potentials' searches over translations and the number of the wire's formula units, with the lowest forms relaxed in r²SCAN. The orientation and termination were chosen, and the interface was kept sharp."}, "in_the_perfect_crystal": [{"form": "in place of Al", "r²SCAN": {"site_without_the_guest": {"neighbours": "8 Ru at a mean 2.58 Å and 6 Al at a mean 2.98 Å", "Voronoi_volume_A3": 13.3}, "guest_to_neighbours_A": {"Ru": [2.56, 2.56, 2.56, 2.56, 2.56, 2.56, 2.56, 2.56], "Al": [2.99, 2.99, 2.99, 2.99, 2.99, 2.99]}, "guest_Voronoi_volume_A3": 13.0, "largest_move_of_the_host_A": 0.02, "guest_Bader_charge_e": 0.07, "guest_Hirshfeld_moment_muB": 0.0}, "PBEsol": {"guest_Hirshfeld_moment_muB": 0.0}, "RPBE": {"guest_Hirshfeld_moment_muB": 0.0}}], "at_the_interface": [{"form": "in place of Al, 0.9 Å from the plane", "such_places_per_nm2": 0.61, "r²SCAN": {"site_without_the_guest": {"neighbours": "1 N at a mean 1.91 Å and 6 Ru at a mean 2.56 Å", "Voronoi_volume_A3": 12.5}, "guest_to_neighbours_A": {"N": [1.87], "Ru": [2.54, 2.55, 2.57, 2.58, 2.59, 2.63]}, "guest_Voronoi_volume_A3": 12.6, "largest_move_of_the_host_A": 0.07, "guest_Bader_charge_e": 0.27, "guest_Hirshfeld_moment_muB": 0.0, "segregation_energy_eV": -0.26}, "PBEsol": {"guest_Hirshfeld_moment_muB": 0.0}, "RPBE": {"guest_Hirshfeld_moment_muB": 0.0}}, {"form": "in place of Al, 0.9 Å from the plane", "such_places_per_nm2": 0.61, "r²SCAN": {"site_without_the_guest": {"neighbours": "1 N at a mean 1.88 Å and 6 Ru at a mean 2.58 Å", "Voronoi_volume_A3": 12.6}, "guest_to_neighbours_A": {"N": [1.86], "Ru": [2.54, 2.55, 2.58, 2.6, 2.61, 2.62]}, "guest_Voronoi_volume_A3": 12.6, "largest_move_of_the_host_A": 0.06, "guest_Bader_charge_e": 0.28, "guest_Hirshfeld_moment_muB": 0.0, "segregation_energy_eV": -0.24}}, {"form": "in place of Al, 0.9 Å from the plane", "such_places_per_nm2": 0.61, "r²SCAN": {"site_without_the_guest": {"neighbours": "1 N at a mean 1.96 Å and 6 Ru at a mean 2.54 Å", "Voronoi_volume_A3": 12.1}, "guest_to_neighbours_A": {"N": [1.95], "Ru": [2.51, 2.53, 2.54, 2.55, 2.56, 2.58]}, "guest_Voronoi_volume_A3": 12.1, "largest_move_of_the_host_A": 0.11, "guest_Bader_charge_e": 0.31, "guest_Hirshfeld_moment_muB": 0.0, "segregation_energy_eV": -0.23}}, {"form": "in place of Al, 0.9 Å from the plane", "such_places_per_nm2": 0.61, "r²SCAN": {"site_without_the_guest": {"neighbours": "1 N at a mean 1.90 Å and 6 Ru at a mean 2.56 Å", "Voronoi_volume_A3": 12.3}, "guest_to_neighbours_A": {"N": [1.88], "Ru": [2.53, 2.54, 2.55, 2.58, 2.62, 2.64]}, "guest_Voronoi_volume_A3": 12.6, "largest_move_of_the_host_A": 0.17, "guest_Bader_charge_e": 0.28, "guest_Hirshfeld_moment_muB": 0.0, "segregation_energy_eV": -0.2}}, {"form": "in place of Al, 0.9 Å from the plane", "such_places_per_nm2": 0.61, "r²SCAN": {"site_without_the_guest": {"neighbours": "1 N at a mean 1.99 Å and 6 Ru at a mean 2.54 Å", "Voronoi_volume_A3": 11.9}, "guest_to_neighbours_A": {"N": [2.0], "Ru": [2.5, 2.5, 2.53, 2.55, 2.59, 2.61]}, "guest_Voronoi_volume_A3": 12.0, "largest_move_of_the_host_A": 0.08, "guest_Bader_charge_e": 0.28, "guest_Hirshfeld_moment_muB": 0.0, "segregation_energy_eV": -0.2}}, {"form": "in place of Al, 0.9 Å from the plane", "such_places_per_nm2": 0.61, "r²SCAN": {"site_without_the_guest": {"neighbours": "1 N at a mean 2.01 Å and 6 Ru at a mean 2.55 Å", "Voronoi_volume_A3": 12.2}, "guest_to_neighbours_A": {"N": [1.99], "Ru": [2.52, 2.54, 2.54, 2.55, 2.58, 2.59]}, "guest_Voronoi_volume_A3": 12.3, "largest_move_of_the_host_A": 0.11, "guest_Bader_charge_e": 0.3, "guest_Hirshfeld_moment_muB": 0.0, "segregation_energy_eV": -0.19}}, {"form": "in place of Al, 0.8 Å from the plane (the tightest site)", "such_places_per_nm2": 0.61, "r²SCAN": {"site_without_the_guest": {"neighbours": "3 N at a mean 2.30 Å, 6 Ru at a mean 2.60 Å, 1 Ti at a mean 2.77 Å and 4 Al at a mean 2.99 Å", "Voronoi_volume_A3": 11.9}, "guest_to_neighbours_A": {"N": [2.18, 2.37, 2.71], "Ru": [2.51, 2.56, 2.57, 2.6, 2.63, 2.64], "Ti": [2.73], "Al": [2.85, 2.94, 2.97, 3.03]}, "guest_Voronoi_volume_A3": 12.2, "largest_move_of_the_host_A": 0.14, "guest_Bader_charge_e": 0.29, "guest_Hirshfeld_moment_muB": 0.0, "segregation_energy_eV": -0.09}}, {"form": "in place of Al, 2.9 Å from the plane (the roomiest site)", "such_places_per_nm2": 0.61, "r²SCAN": {"site_without_the_guest": {"neighbours": "8 Ru at a mean 2.61 Å and 6 Al at a mean 2.97 Å", "Voronoi_volume_A3": 13.5}, "guest_to_neighbours_A": {"Ru": [2.55, 2.56, 2.56, 2.57, 2.6, 2.61, 2.66, 2.7], "Al": [2.8, 2.97, 2.98, 2.98, 3.05, 3.05]}, "guest_Voronoi_volume_A3": 13.4, "largest_move_of_the_host_A": 0.11, "guest_Bader_charge_e": 0.05, "guest_Hirshfeld_moment_muB": 0.0, "segregation_energy_eV": -0.05}}], "lowest_form": {"segregation_energy_eV": {"r²SCAN": -0.26, "PBEsol": -0.18, "RPBE": -0.2}, "agreement": "The methods agree on the sign. In r²SCAN, PBEsol and RPBE the interface binds the guest. They span 0.08 eV, or 31% of the largest."}, "cohesion": {"method": "The cell is parted between its two materials by 13 Å of vacuum, with a dipole correction, and relaxed. The change in the work of separation is the guest's energy on the faces less that in its lowest form at the interface (Rice and Wang's measure), so a positive one strengthens it and a negative one embrittles it. This is ideal brittle parting, with no plasticity, and it matters only as far as the guest gathers there. r²SCAN relaxed 3 of the potential's forms on the faces. The two materials stay joined at the cell's second interface.", "lab_check": "This sort missed its lab check, of the sign of a guest's effect on adhesion. With the guest in the lowest form that counted on either face, r²SCAN (in some cases r²SCAN+rVV10) had the right sign in 12 of 13 cases where it lowers a measured adhesion, and in 6 of 11 where it raises one (3 of 11 before we found values on oxides' faces unsound, and stopped counting them). With the guest kept on the wire's face those were 9 of 13 and 9 of 11. Most of the measurements are loose, and a bare face can be far more reactive than a real one.", "doubts": ["Some of these results are doubtful; see the notes after them."], "with_the_guest_on_the_face_of_the_wire": {"form": "in place of Al, in the outermost plane of the face of RuAl", "r²SCAN": {"site_without_the_guest": {"neighbours": "6 Ru at a mean 2.57 Å and 4 Al at a mean 2.97 Å"}, "guest_to_neighbours_A": {"Ru": [2.56, 2.56, 2.56, 2.57, 2.58, 2.58], "Al": [2.95, 2.95, 3.03, 3.03]}, "largest_move_of_the_host_A": 0.07, "guest_Bader_charge_e": -0.01, "guest_Hirshfeld_moment_muB": 0.1, "change_in_work_function_eV": -0.01, "segregation_energy_eV": -0.26}, "PBEsol": {"guest_Hirshfeld_moment_muB": 0.0}, "RPBE": {"guest_Hirshfeld_moment_muB": 0.0}, "change_in_work_of_separation_eV_per_guest": {"r²SCAN": 0.0, "PBEsol": 0.0, "RPBE": -0.09}, "at_this_coverage": {"r²SCAN": {"J_m2": 0.0, "percent_of_the_clean_work": 0.0}}, "agreement": "In RPBE it lowers the work of separation of the interface. In r²SCAN and PBEsol the value is within 0.05 eV of zero. They span 0.09 eV, or 100% of the largest."}, "with_the_guest_on_the_face_of_the_other_material": {"form": "1.0 Å beyond the outermost plane of the face of TiN, with one Al site left empty on the other face", "r²SCAN": {"site_without_the_guest": {"neighbours": "6 Ru at a mean 2.57 Å and 4 Al at a mean 2.97 Å"}, "guest_to_neighbours_A": {"N": [1.96, 1.97, 1.97], "Ti": [2.55, 2.58, 2.59]}, "largest_move_of_the_host_A": 0.25, "guest_Bader_charge_e": 0.78, "guest_Hirshfeld_moment_muB": 0.0, "change_in_work_function_eV": -0.54, "segregation_energy_eV": 0.69}, "PBEsol": {"guest_Hirshfeld_moment_muB": 0.0}, "RPBE": {"guest_Hirshfeld_moment_muB": 0.0}, "change_in_work_of_separation_eV_per_guest": {"r²SCAN": 0.95, "PBEsol": 0.91, "RPBE": 1.01}, "at_this_coverage": {"r²SCAN": {"J_m2": 0.09, "percent_of_the_clean_work": 3.5}}, "agreement": "The methods agree on the sign. In r²SCAN, PBEsol and RPBE it raises the work of this parting, which isn't the easiest. They span 0.10 eV, or 10% of the largest."}, "notes_on_the_results": {"doubts": ["In r²SCAN, on the faces, the cell without the guest is magnetic, which may be an artefact.", "In r²SCAN, on the faces, the final single point has forces of up to 0.31 eV/Å, so the form may lie somewhat lower."]}}, "structure": {"about": "The lowest form at the interface, relaxed in r²SCAN, in Å, from the guest outwards. The interface is normal to z.", "cell": [[-2.983, 8.436, 0.0], [-17.896, -4.218, 0.0], [0.043, -0.632, 20.997]], "atoms": "Cu 0.00 0.00 0.00; N 0.01 -0.43 1.82; Ru -1.47 0.09 -2.07; Ru 1.48 0.09 -2.08; Ru 1.56 -2.05 0.02; Ru -1.56 -2.05 -0.10; Ru -1.39 2.18 -0.11; Ru 1.53 2.14 -0.07; Al 0.05 -2.01 -2.12; Al 2.96 0.08 -0.09; Al -2.97 0.10 -0.06; Ti 0.31 1.29 2.72; Al 0.01 2.20 -2.22; N 1.98 1.77 1.79; N -0.98 2.48 1.80; Ti -1.61 -0.92 2.79; Ti 1.35 -1.52 2.75; N -2.93 0.15 1.83; N 2.99 -1.01 1.52; N -1.94 -2.62 1.79; N 1.00 -3.24 1.70; Al 0.05 -4.18 0.14; Al 2.98 -2.02 -2.14; Ti -2.64 1.91 2.64; Al -2.98 -2.01 -2.19; Al 0.00 0.09 -4.21; Al 0.04 4.26 -0.04; Al -3.03 2.19 -2.13; Al 3.01 2.20 -2.14; N -1.30 0.76 4.08; Ti 3.31 0.69 2.77; N 1.68 0.15 4.06; N -0.30 -2.05 4.10; Ti -0.62 -3.70 2.87; Ru -1.47 -4.12 -2.02; Ru 1.47 -4.15 -2.04; Ru -1.48 -2.02 -4.22; Ru 1.49 -2.02 -4.21; Ru 4.49 0.08 -2.01; Ru 4.46 -2.09 0.16; Ru -4.49 0.09 -2.07; Ru -4.53 -2.01 -0.08; Ti 2.29 3.48 2.72; Ru 4.48 2.23 0.06; Ru 1.50 2.20 -4.23; Ru -1.52 2.20 -4.23; Ru 1.49 4.31 -2.07; N 0.98 4.67 1.64; Ti -0.66 4.12 2.85; Ru -4.54 2.21 0.05; N 0.69 2.96 4.06; Al -3.03 -4.11 -0.02; Al 2.99 0.09 -4.18; Al -2.99 0.09 -4.20; Al 2.99 4.26 -0.08; Ti 0.06 -0.39 5.28; N -3.94 3.18 1.73; Ti -4.60 -0.31 2.80; N 5.01 1.11 1.71; N -3.29 -1.47 4.08; Ti -3.60 -3.07 2.74; N 2.68 -2.64 4.04; Ti 4.33 -2.12 2.80; N -4.95 -1.97 1.82; N 3.94 3.95 1.61; Al 0.00 -4.13 -4.19; N -2.29 3.56 4.08; Ti -0.98 2.44 5.28; Al 5.90 0.08 0.07; N 3.66 2.36 4.02; Ti 2.01 1.84 5.27; Al -6.00 0.06 -0.09; Al -0.02 4.31 -4.20; N -4.28 1.39 4.04; Ti -2.95 0.21 5.28; N -5.84 0.83 1.64; Ti 3.02 -0.99 5.25; N 4.64 -0.46 4.02; Ti -1.97 -2.57 5.32; Ti 1.03 -3.16 5.30; N -2.30 -4.26 4.07; N 5.99 -1.48 1.51; N -3.94 -4.75 1.65; Ru -4.47 -4.12 -2.08; Ru 4.46 -2.02 -4.21; Ru 1.49 0.09 -6.30; Ru -1.50 0.09 -6.32; Ru -4.49 -2.02 -4.23; Ru 4.48 2.20 -4.19; Ru -4.49 2.20 -4.21; Ru 4.48 4.34 -2.06; Ti 5.26 2.89 2.69; Al -2.96 -4.12 -4.19; Al 5.92 -2.02 -2.13; Al 0.02 -2.02 -6.32; N 0.36 1.31 6.50; Al 5.95 2.21 -2.07; Ti -5.58 2.51 2.69; Al -6.00 -2.02 -2.18; Al -0.02 2.19 -6.33; Al 2.97 4.31 -4.20; Al -5.99 2.21 -2.11; N -1.64 -0.91 6.53; N 1.35 -1.49 6.50; Ti 6.30 0.10 2.81; Ti -3.94 3.03 5.27; N -2.63 1.88 6.49; Al -6.01 -4.08 -0.13; Al 5.95 0.09 -4.18; Al -2.98 -2.02 -6.32; Al 2.98 -2.02 -6.33; Al -5.98 0.09 -4.18; Ti 4.97 1.21 5.23; Al 2.98 2.20 -6.32; N 3.33 0.71 6.49; Al -2.99 2.20 -6.34; Al 6.01 4.26 -0.01; Ti -4.96 -1.97 5.28; N -6.28 -0.84 4.03; N -0.63 -3.74 6.50; Ti -6.62 -2.46 2.72; N -5.30 -3.68 4.01; Ti 4.01 -3.77 5.25; N 5.65 -3.26 3.99; Ru -1.48 -4.13 -6.31; Ru 7.41 0.06 -2.04; N -0.64 4.10 6.48; Ti 3.99 4.05 5.21; N 2.34 3.52 6.46; Ru 4.47 0.09 -6.30; Ru -7.47 -2.03 -0.05; Ru 7.46 -2.11 0.11; Ru -4.49 0.09 -6.32; Ru -7.50 0.12 -2.04; Ru 7.47 2.17 0.06; Ru 1.47 4.30 -6.33; Ru -1.49 4.30 -6.34; Ti -1.27 0.77 7.74; Ru -7.55 2.28 0.15; Ti 1.68 0.17 7.71; N 6.92 3.48 1.63; N 6.63 1.78 4.00; Ti -5.95 0.83 5.24; N -4.63 -0.34 6.51; Ti -0.32 -2.08 7.74; N -3.61 -3.10 6.47; N 4.34 -2.10 6.45; Ti 5.97 -1.57 5.23; Ti -3.95 -4.80 5.20; Ti -7.62 0.31 2.80; Ti -5.59 -5.32 2.63; N 7.97 0.64 1.62; N -7.93 -1.29 1.73; Ti 7.30 -2.72 2.77; N 5.64 4.57 3.98; N -6.98 -4.20 1.57; Ti 0.73 3.00 7.79; Al -5.98 -4.13 -4.20; Al -0.01 0.09 -8.40; Al 5.97 4.32 -4.18; N -7.27 2.00 3.97; Ti 2.68 -2.65 7.67; Ti -3.33 -1.45 7.85; N 7.63 -1.06 3.98; Ru -4.48 -4.12 -6.29; Ru 7.44 -2.02 -4.21; Ru -1.46 -2.00 -8.43; Ru 7.44 2.21 -4.18; Ru -7.50 -4.15 -2.08; Ru 4.45 4.31 -6.28; Ru -7.49 -2.02 -4.21; N 5.31 2.92 6.42; Ru 1.52 -1.99 -8.47; Ru -7.46 2.20 -4.20; Ru 7.45 4.34 -2.01; Ru 1.47 2.17 -8.45; Al 8.86 0.12 -0.08; Ti -2.29 3.54 7.80; N 0.09 -0.36 8.87; Ti -4.29 1.36 7.68; Ru -1.49 2.17 -8.50; Al 5.93 -2.02 -6.33; Al 3.01 0.10 -8.38; N -5.62 2.50 6.45; Ti 3.71 2.39 7.75; Al -2.99 0.08 -8.41; Al -8.96 0.05 0.02; Al -6.00 -2.02 -6.34; Al 5.97 2.21 -6.32; Al -5.96 2.20 -6.33; Ti 4.64 -0.43 7.68; N 6.30 0.08 6.44; Ti 8.29 2.34 2.68; Ti -2.30 -4.31 7.76; N -8.94 1.36 1.52; N -0.93 2.40 8.85; N 8.89 -2.19 1.61; Ti 7.27 5.11 2.74; N 2.06 1.94 8.87; Ti 6.98 3.45 5.20; Al 0.04 -4.13 -8.41; Al 8.90 2.20 -2.10; Al 8.94 -2.02 -2.12; N -2.96 0.31 8.95; Al -8.95 2.21 -2.10; N -1.93 -2.57 8.91; N 1.01 -3.19 8.86; Al 0.00 4.30 -8.45; N 2.99 -1.07 8.96; Ti 7.95 0.60 5.18; N -6.62 -2.51 6.40; Ti -7.96 -1.37 5.21; Ti -6.95 -4.21 5.16; N -8.29 -3.03 3.98; Ti 9.30 -0.47 2.74; Ru 7.44 0.10 -6.30; Al -2.96 -4.13 -8.34; Ru -7.46 0.09 -6.31; Ru -4.49 -2.02 -8.44; Ru 4.46 2.20 -8.44; Ru 4.44 -2.00 -8.50; Ru -4.45 2.17 -8.48; Al 8.91 0.09 -4.19; Al 2.94 4.31 -8.38; Al -8.96 0.10 -4.18; N -7.62 0.28 6.44; N -5.63 -5.30 6.39; N -3.97 2.96 8.75; Ti -6.31 -0.85 7.79; Ti -5.31 -3.70 7.73; Ti 5.67 -3.24 7.69; N -9.27 -0.22 3.99; N 7.31 -2.70 6.42; N -7.28 -5.86 3.95; N 5.02 1.21 8.85; Ti 6.66 1.76 7.62; Al 5.95 0.11 -8.39; N 3.97 -3.67 8.77; Al -5.96 0.08 -8.41; N -4.98 -2.02 8.83; Ru -1.38 -0.62 10.27; N 4.01 4.12 8.66; Ti -8.95 1.46 5.20; Ru 1.52 -0.46 10.37; Ru 10.36 -1.94 0.20; Ti 8.92 -2.17 5.21; Al -0.01 1.61 10.49; Ru -7.49 -4.12 -6.30; Al 0.07 -2.05 -10.44; N -3.96 -4.80 8.66; Ru 7.46 4.31 -6.29; Ti 5.70 4.58 7.79; Ru 7.45 6.42 -4.20; N 8.29 2.32 6.39; N -6.07 0.83 8.83; Ti -7.29 1.97 7.68; N 6.00 -1.55 8.96; Ti 7.63 -1.04 7.73; N 7.30 5.12 6.40; Al -2.94 1.60 10.47; Al -2.95 -2.06 -10.39; Al 2.95 2.24 -10.43; Al -6.00 -4.13 -8.35; Al 5.93 4.32 -8.31; Al 8.94 -2.02 -6.31; Ru 1.52 3.65 10.41; Ru -1.48 3.70 10.42; Al 8.93 2.20 -6.33; Al 3.07 -2.64 10.41; Al -8.95 2.21 -6.32; Ru -4.35 -0.63 10.33; N 9.28 -0.51 6.39; Ru 4.50 -0.47 10.33; Ru -1.49 -4.12 -10.47; Ru 7.42 -2.01 -8.41; Ru -7.45 2.20 -8.45; Ru -7.49 -2.02 -8.49; Ru 7.46 2.23 -8.48; N 7.00 3.39 8.67; Ti -8.30 -3.08 7.61; N -6.96 -4.15 8.67; N 7.98 0.68 8.77; N -7.96 -1.52 8.74; Ru -4.42 -4.13 -10.44; Ti -7.30 -5.86 7.67; Ti -9.25 -0.25 7.83; Al 5.96 -2.00 -10.42; Ru 4.42 4.36 -10.48; Al -5.94 2.22 -10.43; Al 5.90 2.25 -10.47; Al -5.94 -2.04 -10.49; Al 8.89 0.10 -8.40; Al -8.91 0.10 -8.39; N -8.97 1.51 8.66; N 8.99 -2.13 8.72; Ru -7.36 -0.55 10.42; Ru 7.43 -0.50 10.44; Ru 7.44 6.42 -8.45; Ru 7.35 4.32 -10.43; Ru -7.42 -4.09 -10.47; Al 8.95 1.61 10.35; Al 8.89 -1.96 -10.42; Al -8.96 2.19 -10.46"}, "run_times": ["relaxations with the learned potential PET-MAD, which propose the guest's sites, 3 runs (128 to 303 atoms): 74 to 802 s each on 16 vCPUs (AMD EPYC).", "r²SCAN relaxation, 2 runs (128 atoms): 104 to 128 s each on 8 vCPUs (AMD EPYC).", "r²SCAN single point, with a search for lower electronic states, in the DFT code, 2 runs (128 to 303 atoms): 37 to 233 s each on one H200.", "r²SCAN single point, with a search for lower electronic states, in the DFT code (128 atoms): 513 s on 16 vCPUs (Intel Xeon).", "PBEsol stresses of the perfect crystal, for its lattice, in the DFT code (2 atoms): 5 s on 16 vCPUs (AMD EPYC).", "PBEsol single point, with a search for lower electronic states, in the DFT code (128 atoms): 238 s on 16 vCPUs (AMD EPYC).", "PBEsol single point, with a search for lower electronic states, in the DFT code, 3 runs (128 to 303 atoms): 22 to 68 s each on one H200.", "RPBE stresses of the perfect crystal, for its lattice, in the DFT code (2 atoms): 5 s on 16 vCPUs (AMD EPYC).", "RPBE single point, with a search for lower electronic states, in the DFT code (128 atoms): 173 s on 16 vCPUs (AMD EPYC).", "RPBE single point, with a search for lower electronic states, in the DFT code, 4 runs (128 to 303 atoms): 24 to 104 s each on one H100.", "r²SCAN relaxation, 18 runs (303 atoms): 428 to 1,175 s each on 16 vCPUs (AMD EPYC, AMD EPYC 9755, Intel Xeon, Intel Xeon Platinum 8488C).", "r²SCAN single point, with a search for lower electronic states, in the DFT code, 9 runs (303 atoms): 841 to 1,404 s each on 32 vCPUs (AMD EPYC, Intel Xeon).", "PBEsol single point, with a search for lower electronic states, in the DFT code, 3 runs (303 atoms): 46 to 77 s each on one H100.", "RPBE single point, with a search for lower electronic states, in the DFT code, 2 runs (303 atoms): 43 to 70 s each on one H200.", "r²SCAN relaxation (303 atoms): 37 s on one H200.", "r²SCAN relaxation, 4 runs (303 atoms): 27 to 33 s each on one H100.", "r²SCAN single point, with a search for lower electronic states, in the DFT code, 2 runs (303 atoms): 227 to 239 s each on one H100."]}